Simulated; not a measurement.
{"formula": "Fe3Co2Al3", "space_group": "R3m", "property": "surface energy and work function", "of": {"face": "(0 0 0 1)", "terminations": ["half a plane of Fe, with Al at 0.79 Å, Co at 1.71 Å and Al at 2.49 Å beneath it as cut", "half a plane of Fe, with Al at 0.80 Å, Co at 1.68 Å and Fe at 2.44 Å beneath it as cut"]}, "method": {"name": "r²SCAN on a slab", "program": "dft", "known_error": "In our r²SCAN tests on four faces of Fe and Ni, work functions were 0.25 to 1.0 eV too low, and Fe's mean surface energy matched measurement; other magnets' are untested."}, "notes": ["The slab was started in the crystal's magnetic order, and no other was tried at the face.", "The surface stress is rough: in our test on one face of a metal, it went from 0.8 to 1.9 N/m with the mesh and the thickness.", "The moments are sizes, for each element's outermost atoms, however deep those lie. Each is within a sphere whose radius is about 0.4 of its atom's shortest bond, so a change in that bond at the face changes the value by that alone.", "The cut leaves half of one plane on each side, and a face that ends in a whole plane can have very different values.", "The cut breaks 25.2 Fe–Al (2.44 to 2.50 Å), 21.6 Al–Al (2.81 Å), 21.6 Fe–Co (2.86 to 2.88 Å), 14.4 Co–Al (2.47 to 2.52 Å) and 3.6 Fe–Fe (2.44 Å) bonds per nm², for the two new faces together.", "The slab's two sides differ, so its energy and stress are their means, and any pair of numbers is in the order of the terminations.", "The slab is bare and stoichiometric. A learned potential (PET-OMat) chose its cut and starting positions, from which r²SCAN relaxed it, with its middle held. A reconstruction may have been missed, and no other thickness was tried.", "The remaining notes are on the crystal's structure and ground state.", "r²SCAN puts the magnetic metals Cr, Fe and Co too low in energy beside many of their compounds, so one that has been made can seem unstable, most of all where that element is among its competing phases.", "r²SCAN can give a metal moments that are too large, or that the real one lacks, and can choose the wrong order."], "values": {"mean_surface_energy_J_per_m2": 2.16, "work_function_eV": [4.23, 4.0], "mean_tensile_surface_stress_averaged_over_directions_N_per_m": 1.5, "outer_atoms_move_out_from_slab_middle_A": [{"Fe": -0.21}, {"Fe": -0.24}], "moment_within_spheres_of_topmost_atoms_μB": [{"Fe": 2.72, "Co": {"least": 0.33, "greatest": 1.23}}, {"Fe": 2.9, "Co": {"least": 1.21, "greatest": 1.6}}], "their_moment_within_spheres_in_the_crystal_μB": [{"Fe": 0.9, "Co": 0.61}, {"Fe": 0.9, "Co": 1.01}]}, "structure": {"cell": {"a": 4.007, "c": 19.933}, "sites": [["Fe", "3a", 0, 0, 0], ["Fe", "3a", 0, 0, 0.1225], ["Fe", "3a", 0, 0, 0.4993], ["Co", "3a", 0, 0, 0.2474], ["Co", "3a", 0, 0, 0.7512], ["Al", "3a", 0, 0, 0.3738], ["Al", "3a", 0, 0, 0.6271], ["Al", "3a", 0, 0, 0.8748]], "relaxed_in": "r²SCAN", "starting_structure": "a calculated one from the Alexandria database", "slab": {"atoms": 32, "thickness_A": 13.3, "surface_cell": {"a": 4.01, "b": 6.94, "gamma": 90.0}}}, "ground_state": {"method": "r²SCAN", "program": "dft", "energy_above_hull_meV_per_atom": 112, "magnetic_order": "antiferromagnetic"}, "notes_on_the_results": {"notes": ["Another cut of this face gives 2.35 J/m², as the mean of its two sides.", "The remaining notes are on the crystal's structure and ground state.", "Against the structure on which the magnetic orders were first compared, the lowest one's relaxation shifts atoms by up to 0.04 Å."]}, "run_times": {"this_property": ["The learned potential PET-OMat, first guess at the structure, which DFT may not use (16 atoms): 14 s on 4 vCPUs (AMD EPYC).", "The learned potential PET-OMat, screening and relaxations of candidate slabs, 4 runs (at most 96 atoms): from 27 s (1 face) to 2.6 min (12 faces) on 16 vCPUs (AMD EPYC), summing to 5.5 min.", "r²SCAN relaxation in a fixed cell, 4 runs (spin-polarised, cell with vacuum): from 38 s (16 atoms, 81 k-points, 6 steps) to 6.4 min (48 atoms, 27 k-points, 7 steps) on 16 vCPUs (Intel Xeon), summing to 17 min.", "r²SCAN single point, 8 runs (spin-polarised): from 36 s (16 atoms, 196 k-points, cell with vacuum) to 11 min (96 atoms, 40 k-points, cell with vacuum) on 16 vCPUs (Intel Xeon), summing to 41 min.", "Together these used 17 vCPU-hours.", "These runs were for 4 cuts of its faces together."]}}